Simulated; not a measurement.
{"formula": "Mg17IrAl11", "space_group": "Cm", "property": "Bader charges", "method": {"name": "r²SCAN, with Bader's analysis of the density", "program": "our DFT code", "known_error": "In our tests on over 100 crystals, our DFT code's and VASP's mean charges of an element differed by 0.01 e in the median, and by about 0.3 e at most, in perchlorates, where our DFT code's match a calculation with all the electrons."}, "notes": ["Sites are numbered by element in the order of the structure's list, and are given only where an element's atoms differ by 0.05 e or more.", "A Bader charge is not an oxidation state: in a salt it's usually smaller, and in an alloy it also counts how the atoms share the space.", "Our own script averages the atoms' charges, and gives any maximum of the density on a bond between two like atoms of a non-metal or metalloid to those atoms.", "Electrons between the atoms, as in an electride, count as an atom's unless the density has a maximum there.", "The values leave out spin–orbit coupling."], "values": {"mean_charges_e": {"Mg": 1.41, "Ir": -5.27, "Al": -1.7}, "charges_of_unlike_sites_e": {"Mg1": 1.47, "Mg2": 1.55, "Mg3": 1.35, "Mg4": 1.39, "Mg5": 1.43, "Mg6": 1.35, "Mg7": 1.41, "Mg8": 1.36, "Mg9": 1.45, "Mg10": 1.45, "Mg11": 1.36, "Al1": -0.98, "Al2": -1.86, "Al3": -1.09, "Al4": -2.06, "Al5": -1.97, "Al6": -1.86}, "mean_basin_volumes_Å3": {"Mg": 7.8, "Ir": 51.6, "Al": 33.9}}, "structure": {"cell": {"a": 10.406, "b": 14.75, "c": 8.883, "beta": 125.08}, "sites": [["Mg", "2a", 0, 0, 0], ["Mg", "2a", 0.0018, 0, 0.3662], ["Mg", "2a", 0.3216, 0, 0.0711], ["Mg", "2a", 0.355, 0, 0.707], ["Mg", "2a", 0.6197, 0, 0.6462], ["Mg", "4b", 0.0203, 0.3018, 0.6769], ["Mg", "4b", 0.0513, 0.3622, 0.3645], ["Mg", "4b", 0.2054, 0.2005, 0.0474], ["Mg", "4b", 0.3333, 0.3334, 0.3703], ["Mg", "4b", 0.3438, 0.3452, 0.7491], ["Mg", "4b", 0.4453, 0.158, 0.9615], ["Ir", "2a", 0.8289, 0, 0.5479], ["Al", "2a", 0.6473, 0, 0.2033], ["Al", "4b", 0.0008, 0.182, 0.1754], ["Al", "4b", 0.0869, 0.0905, 0.7229], ["Al", "4b", 0.1888, 0.1826, 0.5507], ["Al", "4b", 0.2283, 0.4083, 0.9969], ["Al", "4b", 0.2787, 0.0897, 0.3584]], "relaxed_in": "r²SCAN", "starting_structure": "a calculated one from the Alexandria database"}, "ground_state": {"method": "r²SCAN", "program": "our DFT code", "energy_above_hull_meV_per_atom": 24, "magnetic_order": "none"}, "run_times": {"this_property": ["Our DFT code, r²SCAN single point with Bader charges (29 atoms, 180 k-points): 57 s on 16 vCPUs (AMD EPYC)."]}}